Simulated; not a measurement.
{"formula": "CaO", "space_group": "Fm-3m", "property": "the optical frequencies, with the atoms that move in each", "method": {"name": "lattice dynamics at Γ, starting from the crystal as relaxed in revPBE", "program": "our DFT code", "run_in": "revPBE", "as_run": ["Our DFT code calculated the vibrations at Γ by perturbation theory in revPBE, for the relaxed crystal."], "in_general": "The harmonic frequencies at the zone centre of the primitive cell are calculated in the ground state's own method and magnetic order, for a metal or an insulator. They leave out the longitudinal shift, anharmonicity and the rest of the zone, so they can't show that a crystal is stable. Against 15 or more crystals' measurements, r²SCAN's and HSE06's highest frequency was typically 2 or 3% off, more if soft. Our DFT code gives the force constants, or VASP the forces on displaced atoms, from which our own scripts take them. The scripts impose the crystal's symmetry and the acoustic sum rule, and find the modes."}, "notes": ["Our DFT code calculated the vibrations at Γ by perturbation theory in revPBE, for the relaxed crystal."], "structure": {"cell": {"a": 4.874}, "sites": [["Ca", "4a", 0, 0, 0], ["O", "4b", 0.5, 0.5, 0.5]], "relaxed_in": "revPBE", "starting_structure": "a measured one from the Crystallography Open Database"}, "values": {"lowest_optical_vibration_at_Γ_in_cm⁻¹": 240, "highest_vibration_at_Γ_without_the_longitudinal_shift_in_cm⁻¹": 240}, "notes_on_the_results": {"notes": ["Optical vibrations at Γ in cm⁻¹: 240 (×3). Its kinetic energy is 71% O and 29% Ca. In a polar crystal these are the transverse frequencies.", "Each element's frequency in cm⁻¹, if one of its atoms moved in every primitive cell, all in step, with the other atoms held, as a root mean square over sites and directions: Ca 128 and O 203. That leaves out the forces between an atom and its own copies, the nearest 3.4 Å away, so an atom that moved alone could be far faster. The root mean square of all the frequencies at Γ, with the three acoustic ones as zero, is 170 cm⁻¹."]}, "run_times": {"this_calculation": ["Our DFT code, revPBE DFPT Γ-point phonons with their ground state (2 atoms, 7×7×7 k-mesh): 2 s on 4 vCPUs (Intel Xeon)."]}}